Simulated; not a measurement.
{"series": "Loss of iPr from Te(iPr)Z as a radical, in the gas", "what_changes": "the ligand Z, which stays", "about": "These values are gathered from the members' own records, and the series may have further members that aren't given here. A pair of members is compared in the methods that have both. The methods disagree on it if two put it in opposite orders, each by more than any stated margin, and it's otherwise too close to tell if one is within that margin. Signs are counted likewise. A percentage is null where the mean size is within the margin. Agreement between methods doesn't show that they're right.", "quantities": [{"quantity": "the reaction's enthalpy at 298 K, in kJ/mol", "methods_and_checks": ["Single points, in Gaussian bases, on PBE0-D3(BJ) structures, with shared vibrational and spin–orbit terms. CCSD(T) is in a triple-zeta basis, with MP2's correction to quadruple zeta. A member may never have been made. The check that follows covers only the members that are marked as within it. On 36 measured main-group bond enthalpies (nearly all to H, halogens or alkyls, and none of them to Ga or In), ωB97M-V is off by a mean of 10 kJ/mol (3.1%), and passes the marks that were set beforehand."], "members": [{"member": "TeH(iPr) (Z = H)", "note": "It's within the check. TeH has a degenerate ground state, whose spin–orbit lowering (about 22 kJ/mol to first order) is treated only roughly, and may be missed in part or wholly. Every method shares that error.", "ωB97M-V": 198.2, "PBE0-D3(BJ)": 197.3, "r²SCAN-D4": 181.4, "ωB97M(2)": 212.1, "CCSD(T)": 210.3}, {"member": "TeMe(iPr) (Z = Me)", "note": "It's within the check. TeMe has a degenerate ground state, whose spin–orbit lowering (about 22 kJ/mol to first order) is treated only roughly, and may be missed in part or wholly. Every method shares that error.", "ωB97M-V": 197.7, "PBE0-D3(BJ)": 195.1, "r²SCAN-D4": 179.3, "ωB97M(2)": 211.6, "CCSD(T)": 210.1}, {"member": "Te(iPr)2 (Z = iPr, isopropyl)", "note": "It's within the check.", "ωB97M-V": 202.5, "PBE0-D3(BJ)": 198.7, "r²SCAN-D4": 182.7, "ωB97M(2)": 216.0, "CCSD(T)": 214.3}, {"member": "Te(iPr)Cl (Z = Cl)", "note": "It's within the check. TeCl has a degenerate ground state, whose spin–orbit lowering (about 22 kJ/mol to first order) is treated only roughly, and may be missed in part or wholly. Every method shares that error.", "ωB97M-V": 202.5, "PBE0-D3(BJ)": 200.0, "r²SCAN-D4": 184.0, "ωB97M(2)": 216.2, "CCSD(T)": 214.9}], "agreement": {"margin": 4.0, "all methods": {"on_each_member's_sign": {"agree": 4, "disagree": 0}, "on_each_pair's_order": {"agree": 1, "disagree": 0, "too_close_to_tell": 5}}, "PBE0-D3(BJ) against ωB97M-V": {"on_each_member's_sign": {"agree": 4, "disagree": 0}, "on_each_pair's_order": {"agree": 1, "disagree": 0, "too_close_to_tell": 5}, "mean_difference": -2.45, "mean_absolute_difference_as_percent_of_the_mean_size": 1.2, "mean_absolute_difference_in_changes_between_members_as_percent_of_their_mean_size": null}, "r²SCAN-D4 against ωB97M-V": {"on_each_member's_sign": {"agree": 4, "disagree": 0}, "on_each_pair's_order": {"agree": 1, "disagree": 0, "too_close_to_tell": 5}, "mean_difference": -18.4, "mean_absolute_difference_as_percent_of_the_mean_size": 9.2, "mean_absolute_difference_in_changes_between_members_as_percent_of_their_mean_size": null}, "ωB97M(2) against ωB97M-V": {"on_each_member's_sign": {"agree": 4, "disagree": 0}, "on_each_pair's_order": {"agree": 3, "disagree": 0, "too_close_to_tell": 3}, "mean_difference": 13.8, "mean_absolute_difference_as_percent_of_the_mean_size": 6.9, "mean_absolute_difference_in_changes_between_members_as_percent_of_their_mean_size": null}, "CCSD(T) against ωB97M-V": {"on_each_member's_sign": {"agree": 4, "disagree": 0}, "on_each_pair's_order": {"agree": 3, "disagree": 0, "too_close_to_tell": 3}, "mean_difference": 12.2, "mean_absolute_difference_as_percent_of_the_mean_size": 6.1, "mean_absolute_difference_in_changes_between_members_as_percent_of_their_mean_size": null}}}, {"quantity": "the length of the bond that breaks, in Å", "methods_and_checks": ["Relaxed in PBE0-D3(BJ), in the DFT code. On 33 measured gas-phase bond lengths, PBE0-D3(BJ) is off by a mean of 0.009 Å (0.5%), and passes the marks that were set beforehand."], "members": [{"member": "TeH(iPr) (Z = H)", "PBE0-D3(BJ)": 2.171}, {"member": "TeMe(iPr) (Z = Me)", "PBE0-D3(BJ)": 2.165}, {"member": "Te(iPr)2 (Z = iPr, isopropyl)", "PBE0-D3(BJ)": 2.166}, {"member": "Te(iPr)Cl (Z = Cl)", "PBE0-D3(BJ)": 2.159}]}]}